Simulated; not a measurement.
{"formula": "SrIrTeO6", "space_group": "P312", "property": "a calculation that gave no result", "of": {"calculation": "magnetocrystalline anisotropy", "settings": {"functional": "r2SCAN", "self-consistent": false}}, "method": {"name": "magnetocrystalline anisotropy, for the crystal as relaxed in r²SCAN", "program": "dft"}, "notes": ["The remaining notes are on the crystal's structure and ground state.", "The magnetic orders were compared without spin–orbit coupling, which is strong on Ir, and can change which is lowest.", "r²SCAN can choose the wrong magnetic order, or give one to a crystal that really has none."], "caution": "The crystal's structure or ground state is in some doubt; see the notes after the results.", "structure": {"cell": {"a": 5.256, "c": 5.368}, "sites": [["Sr", "1a", 0, 0, 0], ["Ir", "1d", "1/3", "2/3", 0.5], ["Te", "1f", "2/3", "1/3", 0.5], ["O", "6l", 0.3753, 0.0071, 0.7008]], "relaxed_in": "r²SCAN", "starting_structure": "a calculated one, made by putting other elements into a structure from the Materials Project or the Crystallography Open Database and relaxing it with the learned potential PET-OMat"}, "ground_state": {"method": "r²SCAN", "program": "dft", "energy_above_hull_meV_per_atom": 28, "magnetic_order": "antiferromagnetic", "kind_of_order_is_decided_in_this_method": false}, "notes_on_the_results": {"notes": ["The anisotropy is not settled, since second variation couldn't be solved, and self-consistent runs alone aren't made for an order of so low a symmetry. The finest k-mesh has 75 points, with a smearing of 0.05 eV.", "The remaining notes are on the crystal's structure and ground state.", "The magnetic order is undecided, since the lowest states are too close to rank with confidence.", "A distortion to a lower symmetry strains the crystal by up to 1.5% and shifts atoms by up to 0.05 Å, which is averaged out in the structure that is given.", "Without a U, the gap in r²SCAN of a compound with moments on an open d shell can be several times too narrow."]}, "run_times": {"this_calculation": ["r²SCAN single point with force-theorem magnetic anisotropy, stopped by an error (18 atoms, 75 k-points, spin-polarised): 50 s on 16 vCPUs (AMD EPYC).", "r²SCAN single point (18 atoms, 75 k-points, spin-polarised): 18 s on 16 vCPUs (AMD EPYC).", "pymatgen, Ewald sums of magnetic dipoles: 1 s on 4 vCPUs (AMD EPYC).", "Together these used 18 vCPU-minutes."]}}